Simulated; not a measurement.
{"formula": "DyNiSb", "space_group": "F-43m", "property": "relaxed structure and ground state", "method": {"name": "PBEsol", "program": "VASP 6.6.1", "in_general": "The crystal is relaxed with density functional theory in VASP, a plane-wave PAW code, using PBEsol, a GGA functional, with spin. DFT starts from a learned potential's guess (PET-MAD or PET-OMat) where that lies near the starting structure, and from the starting structure too where the guess goes far. A few collinear magnetic orders are tried wherever a moment survives, and the relaxation keeps the starting symmetry unless such an order lowers it. All this is at 0 K, for perfectly ordered crystals, without zero-point energy, spin–orbit coupling, a Hubbard U or long-range dispersion forces. VASP gives the energies, forces and stresses, and our own optimiser moves the atoms and the cell, with the stress corrected for the finite cutoff.", "caveats": ["Holding 4f in the core can leave false steps in formation energy against La and Lu, which keep it in the valence. We haven't measured them in PBEsol. A frozen 4f shell overstates the lanthanides' contraction. In our r²SCAN tests against measured cells, insulators' volumes were typically 2% too large with Pr or Nd and 1 to 2% too small with Dy to Tm, against 0.5% too large with Y, La or Lu.", "Our PAW files hold the 4f electrons of Dy in the core, as those of a trivalent ion, so its 4f moments and levels are left out unless a method treats that shell by name."]}, "notes": ["Dy is calculated as trivalent, with its 4f electrons held in the core, so their moment and levels are left out.", "Holding 4f in the core can leave false steps in formation energy against La and Lu, which keep it in the valence. We haven't measured them in PBEsol. A frozen 4f shell overstates the lanthanides' contraction. In our r²SCAN tests against measured cells, insulators' volumes were typically 2% too large with Pr or Nd and 1 to 2% too small with Dy to Tm, against 0.5% too large with Y, La or Lu."], "structure": {"cell": {"a": 6.257}, "sites": [["Dy", "4a", 0, 0, 0], ["Ni", "4c", 0.25, 0.25, 0.25], ["Sb", "4b", 0.5, 0.5, 0.5]], "relaxed_in": "PBEsol", "starting_structure": "a measured one from the Crystallography Open Database", "before_relaxation": {"space_group": "F-43m", "cell": {"a": 6.308}, "sites": [["Dy", "4a", 0, 0, 0], ["Ni", "4c", 0.25, 0.25, 0.25], ["Sb", "4b", 0.5, 0.5, 0.5]]}}, "values": {"volume_Å3_per_atom": 20.41, "density_g_per_cm3": 9.3, "formation_energy_eV_per_atom": -0.952, "band_gap_eV": 0.33, "least_direct_gap_eV": 1.26, "magnetic_order_without_4f_moments": "none"}, "measured": ["Measured at an unlisted temperature: a = 6.308 Å (Proc. Rare Earth Res. Conf., 11th 2, 642, 1974; COD 1524279). The relaxed volume is 2.4% smaller."], "notes_on_the_results": {"notes": ["Relaxed DyNiSb: space group F-43m, 3 atoms in the primitive cell, 20.41 Å³ per atom, 9.30 g/cm³", "Neighbours: Dy has 4 Ni at 2.71 Å and 6 Sb at 3.13 Å. Ni has 4 Sb at 2.71 Å and 4 Dy at 2.71 Å. Sb has 4 Ni at 2.71 Å and 6 Dy at 3.13 Å.", "Formation energy: −0.952 eV per atom, from hcp Dy (space group P6_3/mmc), ferromagnetic fcc Ni (space group Fm-3m) and rhombohedral Sb (space group R-3m).", "Magnetism: no moments survive from a start with parallel spins. Dy's 4f moment is left out, since its 4f electrons are held in the core.", "Band gap (PBEsol): 0.33 eV, indirect, from Γ to X. The least direct gap is 1.26 eV, at a point near k = (0.17, 0.06, 0). Here k is in the reciprocal axes of the conventional cell."]}, "run_times": {"this_calculation": ["VASP, PBEsol single point, 3 runs (3 atoms): from 11 s (4×4×4 k-mesh, spin-polarised, light settings) to 16 s (7×7×7 k-mesh) on 16 vCPUs (AMD EPYC), summing to 40 s.", "The learned potential PET-OMat, finite-difference Hessian to precondition DFT's relaxation (3 atoms): 10 s on 4 vCPUs (AMD EPYC).", "VASP, PBEsol relaxation (3 atoms, 6×6×6 k-mesh, 3 steps): 33 s on 16 vCPUs (AMD EPYC).", "VASP, PBEsol single point with band energies (3 atoms, 7×7×7 k-mesh, bands at 99 k-points): 30 s on 16 vCPUs (AMD EPYC).", "Together these used 28 vCPU-minutes."]}}